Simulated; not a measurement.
{"formula": "Tl3Mn2VF9", "space_group": "P-3m1", "property": "effective masses", "method": {"name": "r²SCAN+U without spin–orbit coupling or phonons, as the bare bands' conductivity masses, averaged over each edge's carriers at 300 K", "program": "The DFT code and BoltzTraP2 26.3.1"}, "notes": ["A carrier's mass is the harmonic mean over directions.", "The distance to the next band is the least at one k-point, among the states within 0.1 eV of the edge.", "A density-of-states mass is that of one band with both spins which would hold as many carriers.", "Spin–orbit coupling on its heavy atoms can change the masses markedly.", "The moments are held in their order, which a real crystal may have lost at 300 K. Another order, even of nearly the same energy, can halve or double a heavy mass.", "Values are capped at 50 mₑ. A heavier mass is only rough, and the interpolation's noise can make it far too light.", "These masses can depend strongly on the U, and with the same U two codes differed by a quarter in one of our tests. Real carriers in such a crystal may hop as small polarons, which are left out.", "The remaining notes are on the crystal's structure and ground state.", "In our tests on five chlorides and bromides, the gap in r²SCAN with a U was up to 1.5 eV too narrow. We have tested no fluoride, whose gap may be several eV too narrow.", "With spin–orbit coupling a gap in r²SCAN+U is usually too narrow, so it needn't be nearer the real one than the gap without.", "r²SCAN+U can choose the wrong magnetic order, or give one to a crystal that really has none."], "caution": "Some of these results are doubtful; see the notes after them.", "structure": {"cell": {"a": 5.976, "c": 7.318}, "sites": [["Tl", "1a", 0, 0, 0], ["Tl", "2d", "1/3", "2/3", 0.3349], ["Mn", "2d", "1/3", "2/3", 0.8321], ["V", "1b", 0, 0, 0.5], ["F", "3e", 0.5, 0, 0], ["F", "6i", 0.1656, 0.8344, 0.6648]], "relaxed_in": "r²SCAN+U (U = 1.7 eV on Mn and 1 eV on V)", "starting_structure": "a calculated one from the Alexandria database"}, "values": {"electron_mass_mₑ": 0.47, "electron_masses_by_direction_mₑ": {"in the ab plane": 0.48, "along c": 0.47}, "electron_density_of_states_mass_mₑ": 0.73, "effective_density_of_conduction_states_at_300_K_per_cm3": 1.6e+19, "conduction_bottom_at": "L", "distance_to_the_next_conduction_band_of_its_spin_eV": 1.04, "distance_to_the_conduction_bottom_of_the_other_spin_eV": 0.06, "hole_mass_mₑ": "over 50", "hole_masses_by_direction_mₑ": {"in the ab plane": "over 50", "along c": "over 50"}, "hole_density_of_states_mass_mₑ": 34, "effective_density_of_valence_states_at_300_K_per_cm3": 4.9e+21, "valence_top_at": "M", "distance_to_the_next_valence_band_of_its_spin_eV": 0.0, "distance_to_the_valence_top_of_the_other_spin_eV": 2.15}, "ground_state": {"method": "r²SCAN+U", "program": "dft", "energy_above_hull_meV_per_atom": 1, "magnetic_order": "ferrimagnetic", "kind_of_order_is_decided_in_this_method": false}, "notes_on_the_results": {"notes": ["The valence band comes within 0.02 eV of its top at L too.", "Holes, whose edge lies at M: 88 mₑ in the ab plane and 1300 along c, with a harmonic mean of 130. Their band comes within 0.02 eV of that edge at L, where the gap counts as direct. Their density-of-states mass, that of one band with both spins which would hold as many carriers as all their valleys do, is 33.8 mₑ. At the edge's own wavevector, the next band of its spin lies 0.01 eV lower. Among the states within 0.1 eV of the edge, that vertical distance falls to zero. The other spin's edge lies about 2.15 eV lower.", "The remaining notes are on the crystal's structure and ground state.", "The magnetic order is undecided, since the lowest states are too close to rank with confidence."], "on_the_method": {"known_error": "We have no test on magnets or on bands as narrow as its holes', whose masses depend strongly on the functional and the U, and whose real carriers often hop as small polarons."}}, "run_times": {"this_property": ["r²SCAN+U single point with band energies, 6 runs (15 atoms, 288 k-points, spin-polarised): from 25 s (bands at 38 k-points) to 2.4 min (bands at 320 k-points) on 16 vCPUs, summing to 6.5 min.", "BoltzTraP2, band interpolation and Boltzmann transport (15 atoms, 5 bands, 641 irreducible k-points): 18 s on 4 vCPUs (Intel Xeon).", "Together these used 1.8 vCPU-hours."]}}